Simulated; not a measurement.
{"formula": "Mo2OsB2", "space_group": "Pnnm", "property": "Mössbauer parameters", "of": {"nucleus": "189Os"}, "method": {"name": "r²SCAN", "program": "dft", "known_error": "These runs use's own PAW data, which differ from the ground state's."}, "notes": ["The parameters are for atoms at rest. Velocities are for the γ ray of 36.2 keV. The coupling is eQVzz, for the ground level's tabulated quadrupole moment Q of +860 mb (Stone, IAEA, INDC(NDS)-0833, 2021).", "The isomer shift is against a source of ¹⁸⁹Ir, from the density at the nucleus by a straight line that is fitted to the measured shifts of 5 sites. So few sites, none of them in an alloy, make the known error itself unsure, and three of them are complex ions, which we calculated in salts of our own choice. We haven't compared this nucleus's calculated couplings with measured ones.", "Spin–orbit coupling is left out, which can move the gradients at and beside Os. In our tests it moved some heavy elements' by next to nothing, and Bi's in Bi₂Se₃ by over half."], "structure": {"cell": {"a": 7.539, "b": 9.607, "c": 3.063}, "sites": [["Mo", "4g", 0.0759, 0.1392, 0], ["Mo", "4g", 0.3074, 0.8687, 0], ["Os", "4g", 0.1184, 0.6064, 0], ["B", "4g", 0.3782, 0.2664, 0], ["B", "4g", 0.3855, 0.4602, 0]], "relaxed_in": "r²SCAN", "starting_structure": "a calculated one from the Materials Project"}, "values": {"sites": {"Os": {"isomer_shift_mm_per_s": -0.23, "quadrupole_coupling_mm_per_s": 12.48, "Vzz_1e21_V_per_m2": 17.5, "asymmetry": 0.66, "Vzz_axis": "along c"}}}, "ground_state": {"method": "r²SCAN", "program": "dft", "energy_above_hull_meV_per_atom": 50, "magnetic_order": "none"}, "notes_on_the_results": {"notes": ["By Löwdin's projections in the DFT code, Os's d orbitals hold 6.86 electrons, and dxy + dx²−y² − (dxz + dyz)/2 − dz² is +0.07, with z along the axis of Vzz. These counts move charge from anions to cations, so they compare only between sites with like neighbours, and to about 0.03 electron. A positive imbalance makes Vzz more positive, but uneven p orbitals, which aren't counted, often outweigh it."]}, "run_times": {"this_property": ["r²SCAN single point with electric field gradients (20 atoms, 840 k-points): 2.8 min on 4 vCPUs (Intel Xeon).", "r²SCAN single point with electric field gradients on a coarser k-mesh as a check (20 atoms, 400 k-points): 60 s on 4 vCPUs (Intel Xeon).", "r²SCAN single point (20 atoms, 400 k-points): 17 s on 16 vCPUs (AMD EPYC).", "Together these used 20 vCPU-minutes."]}}